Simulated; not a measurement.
{"formula": "Zr2CN", "space_group": "P4/mmm", "property": "optical response and colour of a metal", "method": {"name": "r²SCAN", "program": "dft", "known_error": "In our tests on 21 metals, its reflectance near 633 nm missed the measured one by 4 percentage points in the median, but by 19 to 28 in copper, TiN and AuAl₂, and in an earlier test by 38 in VN."}, "notes": ["The spectrum is that of independent particles, without local fields or spin–orbit coupling. The free electrons' damping isn't calculated, but taken as 0.1 eV. The transitions between bands are smeared by 0.1 eV, and their lifetimes, which would smooth peaks and dips, are left out.", "A reflectance is a flat surface's at normal incidence, and the colour is that of its mirror reflection in daylight. They and ε are means over polarisations. The film is free-standing and has that mean ε, and the sunlight is AM1.5G. The sphere is far smaller than the wavelength, and a value for a range is a mean over photon energy. The dip is the lowest clear local minimum from 390 to 750 nm, and its place is only rough.", "The lowest plasmon is taken as the first energy at which ε₁ rises through zero with an ε₂ under 2, or under 5 if that zero is sharp. The strongest peak of energy loss can lie far higher. Over 8 eV ε₁ often grazes zero, so the plasmon can be many eV wide, and another zero could have counted. Its energy hasn't been tested against measurement."], "caution": "The crystal's structure or ground state is in some doubt; see the notes after the results.", "structure": {"cell": {"a": 3.289, "c": 4.642}, "sites": [["Zr", "1a", 0, 0, 0], ["Zr", "1d", 0.5, 0.5, 0.5], ["C", "1b", 0, 0, 0.5], ["N", "1c", 0.5, 0.5, 0]], "relaxed_in": "r²SCAN", "starting_structure": "a calculated one from the Open Quantum Materials Database"}, "values": {"unscreened_plasma_energy_of_free_electrons_eV": 6.18, "least_unscreened_plasma_energy_over_polarisations_eV": 6.05, "polarisation_of_plasmon_and_onset": "none, as they are those of the mean ε", "lowest_plasmon_eV": 15.56, "interband_onset_eV": null, "reflectance_percent": {"450 nm": 25, "550 nm": 21, "633 nm": 42, "650 nm": 47}, "permittivity_at_633_nm": {"ε1": -1.8, "ε2": 4.1}, "dip_in_reflectance": {"wavelength_nm": 540, "reflectance_percent": 21}, "interband_ε2": {"0.5 eV": 23, "0.75 eV": 17, "1 eV": 11, "1.25 eV": 6.2, "1.5 eV": 4.2, "2 eV": 3.5, "3 eV": 5.5, "5 eV": 10}, "plasmonic_quality_−ε1/ε2_at_633_nm": 0.44, "colour_CIELAB": {"L*": 57, "a*": 17, "b*": 0, "C*": 17}, "sunlight_absorbed_by_an_opaque_piece_percent": 42, "daylight_through_a_10_nm_film_percent": 66, "width_of_hyperbolic_range_eV": 0.0, "absorption_of_a_small_sphere_in_water_um2_per_um3": {"400 to 700 nm": 24, "700 to 1350 nm": 10}, "mean_interband_ε2_from_800_to_2500_nm": 12}, "ground_state": {"method": "r²SCAN", "program": "dft", "energy_above_hull_meV_per_atom": 9, "magnetic_order": "none"}, "notes_on_the_results": {"notes": ["The free electrons' plasma energy is 6.18 eV (6.0 across c and 6.4 along c). The mean ε₁ first rises through zero at 2.09 eV, but with an ε₂ of 3.8 that is too damped to count as a plasmon. With such a loss a zero counts only if its width is under a fifth of its energy, and this one's width is 0.59 eV. The lowest zero that is sharp, or has little loss, is the plasmon at 15.56 eV. By axis, the lowest plasmons are: none under 8 eV (a zero at 2.11 eV is too damped) across c and 2.06 eV along c.", "Up to 8 eV, the mean ε₂ of the transitions between bands has local peaks of 25 at 0.6 eV and 10 at 5.1 eV. It is already over 1 at 0.3 eV, the lowest energy that is looked at, so no onset is given. A clear window, in which it stays under 1 just above the plasmon, is looked for only where the plasmon lies under 5 eV.", "Between 0.5 and 5 eV, a small sphere of it in water absorbs with its most prominent peak at 1.85 eV, where its cross-section for each volume is 53 μm² per μm³ and ε is −3.3 + 2.3i for the polarisation that absorbs most. The sphere's plasmon needs ε₁ near −3.5 and a small ε₂.", "From 7.79 eV to 8 eV, the highest that is looked at, ε₁ is negative for one polarisation and positive for another. But to count as hyperbolic it has to be larger in size than ε₂ in both, and no such range is 0.05 eV wide. Within that stretch it comes nearest at 7.88 eV, where ε is 0.58 + 8.1i across c and −0.45 + 6.5i along c.", "The remaining notes are on the crystal's structure and ground state.", "The crystal lies 9 meV per atom above another structure of this formula, one from our own calculations in space group I4_1/amd."]}, "run_times": {"this_property": ["r²SCAN single point with independent-particle optics (4 atoms, 1,210 k-points, 27 empty bands): 3.4 min on 4 vCPUs (AMD EPYC)."]}}